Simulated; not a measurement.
{"material": "amorphous P₂Sn₂O₉ on 4H-SiC", "family": "amorphous insulators on GaN and silicon carbide", "design": {"channel": "4H-SiC", "host": "Sn", "guest": "P", "share": 0.5, "nitrogen": 0}, "what": "one cell of amorphous P₂Sn₂O₉", "formula": "Sn16O72P16", "method": "Quenched from the melt with the learned potential PET-MAD, which also gave the vibrations, and relaxed with its cell in r²SCAN (our DFT code). The gap with vibrations is from one snapshot, so its difference from the gap at rest is noisy. A gap is at Γ. It passes over one filled level for every 20 anions, and up to as many empty ones that are spread over fewer than ten atoms. The optical permittivity is from r²SCAN in VASP.", "check_against_measurements": {"summary": "Barriers for holes were compared with 18 photoemission values from three groups, mostly of simple oxides on GaN. A change of insulator within one group's values was 0.63 eV off, against 1.03 eV for predicting no change, but among the metal oxides alone it was hardly better than predicting no change. Barriers for electrons failed the same check (1.6 eV off, no better than no change), and oxynitrides, the interface's own dipole and the other properties are unchecked.", "properties": {"barrier for holes": {"bar": "missed, with an error in a change of 0.63 eV, where 0.5 was allowed and predicting no change gives 1.03", "least_change_taken_as_resolved": "0.65 eV"}}, "failed": {"barrier for electrons": "an error in a change of 1.63 eV, against a bar of 0.50 and 1.60 for predicting no change"}}, "known_limit": "Against 12 measured cases on GaN and SiC, ten of this method's conduction edges were within about 0.8 eV, as often high as low. MgO's was about 3 eV too low, and that of an oxide of Al and Ti 1.5 eV too high. So a change in the barrier for electrons between insulators was no better than predicting none.", "caveats": ["By our own rule, a cell is partly crystallised if its cations' strongest Bragg peak is over half a perfect crystal's. Glassy ones have 0.15 to 0.4 of it, and some lie between.", "The hybrid's gaps of these glasses can miss those of real films by about 2 eV either way. Silica's is 9.9 eV against a measured 8.9 (Afanas'ev and Stesmans, 2000), and MgO's barriers on GaN are 2.3 eV for holes and 0.1 for electrons, against a measured 1.2 and 2.8 (Supardan and colleagues, 2019)."], "quench_ps": 14.4, "partly_crystallised": false, "density_g_cm3": 3.662, "optical_permittivity_zz": 2.618, "gap_ev": {"r2scan": 3.183, "hse06": 4.291, "dielectric_dependent_pbe0": 6.399, "dielectric_dependent_pbe0_with_vibrations": 6.29}, "cations": {"P": {"anions_around": 4.0, "median_bond_angstrom": 1.533}, "Sn": {"anions_around": 5.438, "median_bond_angstrom": 2.038}}, "largest_force_left_ev_angstrom": 0.039, "structure_from_learned_potential": {"lattice_angstrom": [[11.8, 0.0, 0.0], [0.0, 11.8, 0.0], [0.0, 0.0, 11.8]], "sites_fractional": [["O", 0.3969, 0.3005, 0.798], ["O", 0.771, 0.4767, 0.1229], ["O", 0.0453, 0.9416, 0.2291], ["O", 0.6589, 0.0947, 0.5707], ["O", 0.641, 0.6632, 0.2604], ["O", 0.5951, 0.6806, 0.4677], ["O", 0.5802, 0.0643, 0.1609], ["O", 0.56, 0.2495, 0.6721], ["Sn", 0.2499, 0.3105, 0.9015], ["O", 0.3024, 0.4569, 0.5973], ["Sn", 0.9372, 0.3356, 0.5855], ["O", 0.975, 0.4621, 0.181], ["O", 0.2281, 0.0574, 0.0946], ["Sn", 0.5311, 0.5463, 0.8881], ["Sn", 0.084, 0.0975, 0.1736], ["O", 0.4085, 0.0351, 0.9951], ["P", 0.279, 0.5767, 0.0125], ["O", 0.4085, 0.735, 0.3659], ["O", 0.7434, 0.8979, 0.7787], ["O", 0.1186, 0.3566, 0.5866], ["P", 0.8845, 0.5471, 0.1477], ["P", 0.626, 0.7379, 0.1583], ["Sn", 0.7151, 0.9651, 0.47], ["O", 0.9173, 0.5996, 0.0328], ["O", 0.0428, 0.7733, 0.6141], ["O", 0.4351, 0.55, 0.7395], ["P", 0.4772, 0.6478, 0.4317], ["O", 0.0813, 0.7806, 0.3605], ["O", 0.5725, 0.4898, 0.0497], ["O", 0.6454, 0.8661, 0.1963], ["P", 0.9599, 0.0911, 0.4463], ["O", 0.2964, 0.6168, 0.1384], ["O", 0.9461, 0.3818, 0.4242], ["O", 0.7981, 0.8299, 0.3878], ["O", 0.671, 0.3005, 0.0581], ["O", 0.5123, 0.4485, 0.5669], ["P", 0.1002, 0.8237, 0.2392], ["O", 0.963, 0.1677, 0.5488], ["O", 0.6427, 0.6584, 0.8472], ["P", 0.4185, 0.5185, 0.6183], ["O", 0.9555, 0.0829, 0.0634], ["O", 0.0078, 0.9185, 0.7627], ["O", 0.6027, 0.2658, 0.4634], ["Sn", 0.3661, 0.7574, 0.2037], ["Sn", 0.5945, 0.4241, 0.4063], ["P", 0.0819, 0.8144, 0.7396], ["P", 0.3046, 0.1123, 0.0031], ["O", 0.4706, 0.535, 0.3651], ["O", 0.3367, 0.236, 0.0353], ["O", 0.9753, 0.3081, 0.7504], ["Sn", 0.954, 0.6225, 0.6493], ["O", 0.8791, 0.4801, 0.6496], ["Sn", 0.0271, 0.7262, 0.9873], ["Sn", 0.7121, 0.7952, 0.915], ["O", 0.8614, 0.6309, 0.242], ["O", 0.1211, 0.5621, 0.6435], ["O", 0.0264, 0.9821, 0.4708], ["O", 0.5829, 0.8898, 0.9553], ["O", 0.439, 0.9166, 0.2239], ["O", 0.5048, 0.7246, 0.1145], ["O", 0.2045, 0.8177, 0.752], ["O", 0.1061, 0.2613, 0.1849], ["Sn", 0.9594, 0.8278, 0.4692], ["P", 0.652, 0.4131, 0.1177], ["O", 0.9643, 0.1222, 0.8391], ["O", 0.5614, 0.1795, 0.8688], ["O", 0.0837, 0.2818, 0.9312], ["O", 0.7628, 0.2823, 0.6068], ["O", 0.585, 0.3906, 0.833], ["P", 0.9769, 0.2504, 0.8634], ["O", 0.0529, 0.7358, 0.159], ["O", 0.091, 0.8812, 0.9819], ["O", 0.7434, 0.071, 0.9853], ["O", 0.8431, 0.2475, 0.2158], ["O", 0.1726, 0.6337, 0.9663], ["O", 0.3859, 0.6136, 0.9456], ["O", 0.5879, 0.9873, 0.3595], ["Sn", 0.7634, 0.6561, 0.386], ["O", 0.6542, 0.8563, 0.5904], ["O", 0.8046, 0.7208, 0.6807], ["P", 0.5578, 0.9624, 0.2359], ["O", 0.0206, 0.1474, 0.344], ["Sn", 0.9678, 0.9761, 0.9219], ["O", 0.7382, 0.4968, 0.4229], ["O", 0.8375, 0.065, 0.406], ["O", 0.8488, 0.9126, 0.591], ["O", 0.2002, 0.4194, 0.779], ["O", 0.2449, 0.1292, 0.8881], ["Sn", 0.8152, 0.1978, 0.0629], ["P", 0.524, 0.2806, 0.7992], ["Sn", 0.9799, 0.3199, 0.2783], ["P", 0.7623, 0.8415, 0.664], ["O", 0.6063, 0.3927, 0.2366], ["P", 0.6542, 0.2236, 0.5776], ["O", 0.8743, 0.8318, 0.9579], ["O", 0.0181, 0.7079, 0.8044], ["O", 0.2697, 0.4478, 0.0075], ["O", 0.9078, 0.6648, 0.4834], ["O", 0.2279, 0.844, 0.2212], ["P", 0.1772, 0.4468, 0.6552], ["O", 0.8764, 0.2918, 0.937], ["Sn", 0.5771, 0.0516, 0.9827], ["O", 0.4053, 0.6315, 0.5455], ["O", 0.7112, 0.7127, 0.0681]]}, "structure_after_r2scan": {"lattice_angstrom": [[11.32, -0.04, -0.037], [-0.04, 11.922, -0.244], [-0.037, -0.244, 11.923]], "sites_fractional": [["O", 0.3831, 0.2922, 0.79], ["O", 0.7688, 0.4757, 0.1338], ["O", 0.0358, 0.9426, 0.2375], ["O", 0.6565, 0.1029, 0.5635], ["O", 0.6376, 0.6863, 0.26], ["O", 0.5971, 0.6776, 0.4684], ["O", 0.5618, 0.0712, 0.1564], ["O", 0.5518, 0.2533, 0.665], ["Sn", 0.2465, 0.3334, 0.8941], ["O", 0.3091, 0.4501, 0.6022], ["Sn", 0.9319, 0.3364, 0.5916], ["O", 0.9805, 0.4644, 0.1885], ["O", 0.2439, 0.0672, 0.127], ["Sn", 0.5391, 0.5463, 0.8888], ["Sn", 0.0847, 0.0975, 0.1927], ["O", 0.3918, 0.0346, 0.9763], ["P", 0.2791, 0.576, 0.0183], ["O", 0.4013, 0.7297, 0.3706], ["O", 0.7361, 0.8988, 0.778], ["O", 0.1164, 0.35, 0.6234], ["P", 0.8874, 0.5469, 0.1517], ["P", 0.6311, 0.7542, 0.1565], ["Sn", 0.7167, 0.9689, 0.4694], ["O", 0.918, 0.5916, 0.0367], ["O", 0.0546, 0.7715, 0.6138], ["O", 0.4487, 0.5568, 0.7365], ["P", 0.4738, 0.6435, 0.4315], ["O", 0.0801, 0.7823, 0.3605], ["O", 0.5697, 0.4857, 0.0469], ["O", 0.6513, 0.8834, 0.192], ["P", 0.9713, 0.0914, 0.4531], ["O", 0.2989, 0.6197, 0.1414], ["O", 0.9639, 0.3845, 0.436], ["O", 0.801, 0.8317, 0.3928], ["O", 0.6772, 0.2999, 0.0508], ["O", 0.5259, 0.455, 0.5622], ["P", 0.0935, 0.8265, 0.2421], ["O", 0.9674, 0.1707, 0.5548], ["O", 0.6566, 0.6562, 0.855], ["P", 0.4273, 0.5204, 0.617], ["O", 0.9673, 0.0784, 0.0671], ["O", 0.0429, 0.9145, 0.7673], ["O", 0.5738, 0.2615, 0.4531], ["Sn", 0.3686, 0.7614, 0.2105], ["Sn", 0.5928, 0.4173, 0.3971], ["P", 0.1029, 0.802, 0.7404], ["P", 0.2775, 0.0964, 0.0057], ["O", 0.4672, 0.5318, 0.3621], ["O", 0.3039, 0.2243, 0.003], ["O", 0.9038, 0.2833, 0.7491], ["Sn", 0.9518, 0.6267, 0.6445], ["O", 0.882, 0.483, 0.66], ["Sn", 0.0224, 0.724, 0.9889], ["Sn", 0.7176, 0.804, 0.9158], ["O", 0.8632, 0.635, 0.2431], ["O", 0.1238, 0.5618, 0.6276], ["O", 0.0386, 0.9844, 0.4796], ["O", 0.5787, 0.8923, 0.9543], ["O", 0.4375, 0.9188, 0.2383], ["O", 0.5054, 0.738, 0.1093], ["O", 0.2298, 0.789, 0.7524], ["O", 0.1057, 0.2616, 0.19], ["Sn", 0.9655, 0.8306, 0.4781], ["P", 0.649, 0.4091, 0.1144], ["O", 0.9445, 0.1069, 0.8425], ["O", 0.5547, 0.1751, 0.8569], ["O", 0.0972, 0.2629, 0.8498], ["O", 0.7489, 0.3004, 0.5731], ["O", 0.5778, 0.3858, 0.8335], ["P", 0.9645, 0.2343, 0.8482], ["O", 0.0428, 0.7395, 0.1601], ["O", 0.1153, 0.8632, 0.9895], ["O", 0.7367, 0.0737, 0.9892], ["O", 0.8448, 0.2431, 0.2213], ["O", 0.1656, 0.6219, 0.9719], ["O", 0.3854, 0.6068, 0.9453], ["O", 0.5985, 0.0104, 0.3533], ["Sn", 0.7622, 0.6581, 0.3835], ["O", 0.6476, 0.8672, 0.5862], ["O", 0.7973, 0.7258, 0.6704], ["P", 0.5573, 0.975, 0.2352], ["O", 0.0375, 0.1487, 0.3567], ["Sn", 0.0185, 0.9802, 0.9245], ["O", 0.7411, 0.4951, 0.4007], ["O", 0.8461, 0.063, 0.4075], ["O", 0.8529, 0.9167, 0.5972], ["O", 0.2102, 0.4579, 0.789], ["O", 0.1797, 0.067, 0.9228], ["Sn", 0.8246, 0.1937, 0.0649], ["P", 0.5176, 0.2759, 0.7931], ["Sn", 0.9818, 0.3277, 0.2852], ["P", 0.7573, 0.847, 0.6618], ["O", 0.5932, 0.3849, 0.2272], ["P", 0.64, 0.2288, 0.5626], ["O", 0.8881, 0.8362, 0.9504], ["O", 0.0226, 0.7043, 0.7985], ["O", 0.2716, 0.4463, 0.0197], ["O", 0.9101, 0.6657, 0.4823], ["O", 0.2257, 0.8476, 0.2228], ["P", 0.1812, 0.4552, 0.6632], ["O", 0.911, 0.2872, 0.9572], ["Sn", 0.5665, 0.0537, 0.9787], ["O", 0.4021, 0.6276, 0.5453], ["O", 0.7218, 0.7267, 0.0696]]}, "run_times": ["r²SCAN and HSE06 on the channel's crystal in our DFT code (8 atoms): 8 s on 16 vCPUs (Intel Xeon).", "melt, quench and vibrations of the glass with PET-MAD, 6 runs (104 atoms): 1,321 to 2,279 s each on 4 vCPUs (AMD EPYC, Intel Xeon).", "r²SCAN relaxation of the glass in our DFT code, 6 runs (104 atoms): 208 to 545 s each on 16 vCPUs (AMD EPYC, Intel Xeon).", "levels of the glass in our DFT code, once with HSE06 and twice with dielectric-dependent PBE0, 6 runs (104 atoms): 262 to 427 s each on 16 vCPUs (AMD EPYC, Intel Xeon).", "melt and quench of the insulator on the channel with PET-MAD, 10 runs (284 atoms): 820 to 1,860 s each on 16 vCPUs (AMD EPYC, Intel Xeon).", "r²SCAN relaxation of the stack in our DFT code, 10 runs (380 atoms): 217 to 698 s each on 16 vCPUs (AMD EPYC, Intel Xeon)."]}